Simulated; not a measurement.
{"formula": "Lu", "space_group": "P6_3/mmc", "property": "the thermal expansion, the Grüneisen parameter, and the volume and bulk modulus when warm", "method": {"name": "quasi-harmonic phonons, starting from the crystal as relaxed in r²SCAN", "program": "The DFT code; the learned potential PET-OMat", "settings": {"functional": "r2SCAN", "axes": false}, "run_in": "r²SCAN", "by_quantity": ["bulk modulus: r²SCAN, Reuss's bound at 300 K", "Grüneisen parameter: r²SCAN, quasi-harmonic to first order, at 300 K", "heat capacity: r²SCAN, quasi-harmonic to first order, at constant pressure, with the electrons' part, if any, at 300 K", "linear thermal expansion: r²SCAN, quasi-harmonic to first order, at 300 K; a mean over directions", "mean linear thermal expansion: r²SCAN, quasi-harmonic to first order; a mean over directions"], "in_general": "Phonons at a few wavevectors are calculated with the crystal pulled and pushed, after relaxing it in the chosen functional. Grüneisen's relation gives the expansion, at the volume of 0 K. Further anharmonicity and magnetic disorder are left out. For 50 simple crystals at 300 K, PBEsol and r²SCAN were typically 5–10% off measurement, and one time in ten a quarter off (Adachi, 2009; Corruccini and Gniewek, 1961; others). The DFT code gives the forces and stresses. Our own scripts take the compliance and the phonons by finite differences, and sum over the modes. Learned potentials, on structures that they relaxed, usually guide the choice of wavevectors and swelling.", "caveats": ["Learned potentials only chose its wavevectors and screened its stability.", "This first-order formula was chosen here over the full quasi-harmonic one because it matched measured expansions better, and this crystal may have been among those compared."]}, "notes": ["Thermal expansion, quasi-harmonic to first order, in the DFT code with r²SCAN. The phonons are frozen waves at 4 special wavevectors, in supercells of up to 8 atoms, with the crystal pulled and pushed by up to 0.8%. The wavevectors were chosen by the learned potential PET-OMat, which gives 9.9 × 10⁻⁶/K for the mean coefficient, on a structure that the potential relaxed and DFT didn't. In our tests such a set typically missed a denser one's mean coefficient by 1%, and one time in ten by 4%."], "values": {"mean_linear_thermal_expansion_at_300_K_by_r²SCAN_in_10⁻⁶/K": 9.0, "mean_linear_thermal_expansion_from_300_to_1000_K_by_r²SCAN_in_10⁻⁶/K": 9.2, "mean_Grüneisen_parameter_at_300_K_by_r²SCAN": 0.91, "thermal_pressure_coefficient_at_300_K_by_r²SCAN_in_MPa/K": 1.3, "Reuss_bulk_modulus_at_300_K_by_r²SCAN_in_GPa": "47.2 (and 48.0 at 0 K without vibrations)", "heat_capacity_at_constant_pressure_at_300_K_by_r²SCAN_in_J/(K·mol_of_atoms)": 25.4, "volume_at_300_K_with_vibrations_by_r²SCAN_in_Å³_per_atom": "29.54 (and 29.29 without them)", "mean_linear_thermal_expansion_at_300_K_in_the_full_quasi-harmonic_approximation_by_r²SCAN_in_10⁻⁶/K": 9.3, "share_of_the_positive_part_of_the_expansion_at_300_K_that_modes_with_a_negative_Grüneisen_parameter_cancel_by_r²SCAN_in_%": 0}, "structure": {"cell": {"a": 3.475, "c": 5.603}, "sites": [["Lu", "2c", "1/3", "2/3", 0.25]], "relaxed_in": "r²SCAN", "starting_structure": "a measured one from the Crystallography Open Database"}, "notes_on_the_results": {"notes": ["At 300 K the mean linear coefficient is 9.0 × 10⁻⁶/K. The mean coefficient is 7.9 at 100 K, 8.8 at 200 K, 9.1 at 400 K, 9.1 at 500 K, 9.2 at 700 K, 9.2 at 1000 K and 9.2 at 1300 K, and averages 9.2 from 300 to 1000 K. The modes and the stiffness are kept as at 0 K, so a real crystal's coefficient usually rises further when hot.", "At 300 K the coefficient is the mean Grüneisen parameter, 0.91, times the heat capacity, 1.43 J/(K cm³), over three times the bulk modulus, 47.8 GPa by Reuss's bound, all at the volume that zero-point motion gives at 0 K. The first two multiply to the thermal pressure coefficient, by which the pressure rises at fixed volume: 1.30 MPa/K. The full quasi-harmonic approximation, which lets the crystal soften as it swells and here, as a simplification, takes each frequency as a straight line in the strain, gives 9.3 × 10⁻⁶/K, which is no surer.", "The lowest third of the modes, at 59 cm⁻¹ on average, have a Grüneisen parameter of 0.56, and add 1.8 × 10⁻⁶/K to the mean coefficient. For the middle third (88 cm⁻¹) those are 0.97 and 3.1, and for the highest (106 cm⁻¹) 1.27 and 4.1. In our test, a finer set of wavevectors typically moved such a parameter by under 0.1, but by up to 0.4, and a frequency by up to 6%. No mode at these wavevectors has a negative Grüneisen parameter.", "Zero-point motion changes the static crystal's volume by +0.18%, and warming to 300 K by a further +0.66%, which makes 29.54 Å³ per atom. That takes the bulk modulus from the static crystal's 48.0 GPa to 47.2. The heat capacity at 300 K is 25.2 J/(K·mol of atoms) at constant volume, and 25.4 at constant pressure. Of each, 0.7 is the electrons'.", "The calculated modes' frequencies follow, in cm⁻¹ at the volume of 0 K, with each one's Grüneisen parameter under an even pressure in brackets. At q = (0, 0, 1/4), which stands for 6.2% of the zone: 2 × 27 (0.60), 45 (0.71), 2 × 68 (0.58), 102 (1.67). At q = (1/4, 0, 1/4), which stands for 37.5% of the zone: 53 (0.41), 54 (0.57), 84 (1.21), 86 (0.77), 90 (1.09), 107 (1.36). At q = (1/2, 0, 1/4), which stands for 18.8% of the zone: 68 (0.64), 71 (0.48), 88 (0.88), 100 (0.87), 107 (1.54), 113 (1.29). At q = (1/4, 1/4, 1/4), which stands for 37.5% of the zone: 65 (0.53), 74 (0.79), 96 (0.93), 97 (1.07), 106 (1.26), 113 (1.30). Here q is in the reciprocal axes of the conventional cell.", "In DFT the crystal is stable at the wavevectors that were calculated, near the volume that zero-point motion gives it, and hasn't been tested elsewhere. The electrons are smeared by 0.25 eV, which can hide an instability that comes from states near the Fermi level. The crystal is stable throughout the zone in the learned potential PET-OMat, on a structure that the potential relaxed and DFT didn't. Left out are defects, melting and other changes of phase, and any anharmonicity beyond the modes' shift with strain. The spins keep their order at 0 K, so what its loss does to the volume, which makes Invar and other magnets shrink, is left out too."], "on_the_method": {"caveats": ["The wavevectors were chosen by the learned potential PET-OMat, which gives 9.9 × 10⁻⁶/K for the mean coefficient, on a structure that the potential relaxed and DFT didn't. In our tests such a set typically missed a denser one's mean coefficient by 1%, and one time in ten by 4%.", "For the middle third (88 cm⁻¹) those are 0.97 and 3.1, and for the highest (106 cm⁻¹) 1.27 and 4.1. In our test, a finer set of wavevectors typically moved such a parameter by under 0.1, but by up to 0.4, and a frequency by up to 6%."]}}, "run_times": {"this_calculation": ["The learned potential PET-OMat, relaxation, and quasi-harmonic phonons in supercells (2-atom unit cell): 15 s on 4 vCPUs (Intel Xeon).", "r²SCAN single point, 8 runs (2 atoms, 4,332 k-points, spin-polarised): 39 to 63 s each on 4 vCPUs (AMD EPYC), summing to 6.7 min.", "r²SCAN single point, 12 runs (8 atoms, spin-polarised): from 78 s (128 k-points) to 3.1 min (144 k-points) on 16 vCPUs, summing to 24 min.", "Together these used 6.9 vCPU-hours."]}}